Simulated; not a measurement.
{"formula": "C13H12O5", "space_group": "P2_1", "property": "spin–orbit splittings at the band edges", "method": {"name": "r²SCAN with spin–orbit coupling", "program": "dft", "known_error": "In our tests on 11 semiconductors with no atom heavier than tellurium, r²SCAN's split-off energies were typically 5% under the measured ones (in Carrier and Wei, arXiv:cond-mat/0403409), while its gaps are usually too narrow, and its spin splittings have had only one test against measurement (Sakano et al., arXiv:1205.3005)."}, "notes": ["The bands, and so the gap, were made self-consistent with spin–orbit coupling, with no atom moved.", "Coordinates of k are in the reciprocal axes of the conventional cell.", "The remaining notes are on the crystal's structure and ground state.", "In a crystal of molecules, the gap in r²SCAN+rVV10 was typically 35 to 45% narrower than by G₀W₀ in our tests."], "values": {"r²SCAN_gap_without_the_coupling_eV": 3.44, "r²SCAN_gap_with_the_coupling_eV": 3.44, "valence_top_at": "zone-boundary point k = (0.5, 0, 0)", "conduction_bottom_at": "zone-boundary point k = (0.5, 0, 0)", "valence_spin_splitting_meV": 0, "valence_spin_splitting_coefficient_α_eV_Å": "under 0.05", "conduction_spin_splitting_meV": 0, "conduction_spin_splitting_coefficient_α_eV_Å": "under 0.05"}, "structure": {"cell": {"a": 7.396, "b": 5.693, "c": 13.209, "beta": 102.39}, "sites": [["C", "2a", 0.0726, 0, 0.2876], ["C", "2a", 0.0932, 0.1867, 0.4668], ["C", "2a", 0.1133, 0.2313, 0.1295], ["C", "2a", 0.1389, 0.5217, 0.7467], ["C", "2a", 0.1484, 0.0269, 0.1889], ["C", "2a", 0.1507, 0.1961, 0.3656], ["C", "2a", 0.1706, 0.2491, 0.0363], ["C", "2a", 0.2432, 0.1698, 0.5434], ["C", "2a", 0.2458, 0.8439, 0.1554], ["C", "2a", 0.2655, 0.0645, 0.0022], ["C", "2a", 0.3049, 0.8636, 0.0626], ["C", "2a", 0.3898, 0.7855, 0.7787], ["C", "2a", 0.4059, 0.1647, 0.4973], ["H", "2a", 0.0495, 0.6969, 0.526], ["H", "2a", 0.0366, 0.3751, 0.1541], ["H", "2a", 0.1195, 0.3681, 0.329], ["H", "2a", 0.138, 0.4061, 0.9895], ["H", "2a", 0.237, 0.7654, 0.3685], ["H", "2a", 0.2498, 0.1641, 0.6258], ["H", "2a", 0.2736, 0.6853, 0.2013], ["H", "2a", 0.3059, 0.0794, 0.9284], ["H", "2a", 0.3807, 0.7198, 0.0374], ["H", "2a", 0.4049, 0.9752, 0.7778], ["H", "2a", 0.4355, 0.7151, 0.8566], ["H", "2a", 0.4658, 0.7014, 0.7267], ["O", "2a", 0.1069, 0.778, 0.3333], ["O", "2a", 0.1936, 0.7435, 0.7423], ["O", "2a", 0.2402, 0.3584, 0.7769], ["O", "2a", 0.3485, 0.1696, 0.3924], ["O", "2a", 0.4301, 0.6566, 0.4631]], "relaxed_in": "r²SCAN+rVV10", "starting_structure": "a measured one from the Crystallography Open Database"}, "ground_state": {"method": "r²SCAN+rVV10", "program": "dft", "energy_above_hull_meV_per_atom": 239, "magnetic_order": "none"}, "notes_on_the_results": {"notes": ["Without the coupling, neither edge is a threefold level that lies clear of the other bands, so no split-off energy is given.", "Spins at the valence edge: the band's two branches lie within 1 meV of each other. Near the zone-boundary point k = (0.5, 0, 0) they have no splitting that is linear in k, or one with a coefficient under 0.05 eV Å.", "Spins at the conduction edge: the band's two branches lie within 1 meV of each other. Near the zone-boundary point k = (0.5, 0, 0) they have no splitting that is linear in k, or one with a coefficient under 0.05 eV Å."]}, "run_times": {"this_property": ["r²SCAN single point, 2 runs (60 atoms): 9 s (18 k-points) and 26 s (80 k-points) on 16 vCPUs (Intel Xeon).", "r²SCAN single point with band energies, 2 runs (60 atoms, 18 k-points): 26 s (bands at 23 k-points) and 35 s (bands at 56 k-points) on 16 vCPUs (Intel Xeon).", "r²SCAN+SOC single point with band energies (60 atoms, 18 k-points, with a search for the band edges over many further k-points): 3.4 min on 16 vCPUs (Intel Xeon).", "Together these used 80 vCPU-minutes."]}}